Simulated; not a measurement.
{"formula": "In2(CN2)3", "space_group": "R-3c", "property": "point defect", "of": {"defect": "Cr on In's site"}, "method": {"name": "HSE06 supercell at one k-point, with the atoms held where r²SCAN left them after a search in PBEsol, and corrected for its size", "program": "VASP 6.6.1, with our DFT code for the band gap and the permittivities, and pydefect 0.10.1 for the correction", "known_error": "Twelve levels of V to Ni in five semiconductors, none an oxide or halide, lay 0.2 eV too near the valence band on average and up to 0.75."}, "notes": ["Charges from +3 to −1 were calculated, in a supercell of 66 atoms whose images lie 10.3 Å apart. There, at one mean-value k-point, away from Γ, VASP relaxed 24 defect structures with PBEsol, and then, with r²SCAN, the best at each charge that the defect held. A relaxation stops, often at its first step in the second functional, once it is predicted to gain under 4 meV more in the first or 8 meV in the second, and that gain is counted. One that runs out of steps may have up to 50 meV left. The size correction (after Kumagai and Oba) uses a static permittivity of 6.3 to 14.2 by axis.", "VASP then ran HSE06 on five of the defect's structures and on the perfect cell, with the atoms held. Those are the states that were stable in r²SCAN or might become so, with any other spin that lay lowest in PBEsol but that neither of the two could hold, and the hybrid hasn't tested any other charge. The valence-band top is the perfect cell's highest level, moved by r²SCAN's step from its k-point to the true top, and the gap of 3.4 eV is HSE06's by our DFT code.", "Where Cr has a partly filled d or f shell, its levels are less sure, since its structures and spins come from semilocal functionals, and a hybrid too can misplace such a shell.", "Only the nearest neighbours are listed, so longer bonds may be left out.", "The remaining notes are on the crystal's structure and ground state.", "The gap in r²SCAN is typically 20 to 30% too narrow, by our tests."], "caution": "Some of these results are doubtful; see the notes after them.", "structure": {"cell": {"a": 6.094, "c": 28.914}, "sites": [["In", "12c", 0, 0, 0.1638], ["C", "18e", 0.303, 0, 0.25], ["N", "36f", 0.0047, 0.3987, 0.9574]], "relaxed_in": "r²SCAN", "starting_structure": "a calculated one from the Alexandria database"}, "values": {"host_band_gap_eV": 3.37, "stable_charges": [1, 0], "further_charges_may_be_stable": true, "transition_levels": [{"charges": "+1/0", "above_valence_band_eV": 0.16, "below_conduction_band_eV": 3.21}]}, "ground_state": {"method": "r²SCAN", "program": "our DFT code", "energy_above_hull_meV_per_atom": 0, "magnetic_order": "none"}, "notes_on_the_results": {"notes": ["The study in r²SCAN has these doubts. At a charge of +2, but for the move of the valence-band top to HSE06's, holes are bound hardly more deeply than in the perfect crystal, if at all, and may lie on the host. So that charge isn't counted. Whether a charge more positive than +1 is stable isn't known, since that turns on an energy that this method can't give. The hybrid ran only on its structures, so a level beside a charge of +2 isn't settled here either.", "As the Fermi level rises through the gap, the defect's charge goes from +1 to 0. (+1/0) lies 0.16 eV above the valence-band top and 3.21 eV below the conduction-band bottom. No negative state was found to be stable in the gap.", "Counting from the valence-band top, the study from r²SCAN's energies, in the same gap, has (+2/+1) at 0.04 eV; (+1/0) at 0.61 eV. Not all of that study's levels are settled.", "At a charge of +1, with two unpaired electrons and 74% of the atoms' spin on one Cr, it has 6 N at 1.97 to 2.10 Å, where In had 6 N at 2.21 to 2.27 Å. At a charge of 0, with three unpaired electrons and 92% of the atoms' spin on one Cr, it has 6 N at 2.06 to 2.11 Å, where In had 6 N at 2.21 to 2.27 Å.", "In HSE06 some of the charge is in a band at a charge of +3 and −1, so those are left out.", "HSE06 often makes so wide a gap too narrow, by a few tenths of an eV or, in the widest, by over 2 eV, so levels may lie further from one edge or both than is given, and one just inside the true gap may be missed."]}, "run_times": {"this_property": ["Our DFT code, r²SCAN single point (22 atoms, 32 k-points): 6 s on 4 vCPUs (Intel Xeon Platinum 8375C).", "Our DFT code, HSE06 single point with band energies (22 atoms, 32 k-points, bands at 1 k-point): 28 s on 16 vCPUs (AMD EPYC).", "Our DFT code, r²SCAN single point with band energies (22 atoms, 64 k-points, bands at 4 k-points): 2 s on one H100 GPU.", "Our DFT code, r²SCAN DFPT Γ-point phonons, permittivity and Born charges with their ground state (22 atoms, 49 k-points, further k-points of its own for the field's response): 2.1 min on 4 vCPUs (AMD EPYC).", "pydefect, finite-size charge corrections, 30 runs: 2 to 3 s each on 4 vCPUs, summing to 73 s.", "Its runs, timed or not, include those on the perfect crystal, and the semilocal search for the defect's structures."]}}